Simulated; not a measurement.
{"formula": "MgCdZn2O4", "space_group": "I-42m", "property": "quasiparticle band gap", "method": {"name": "G₀W₀ from r²SCAN with the DFT code's correction for the incomplete basis and the self-energy's off-diagonal terms, without phonons or spin–orbit coupling, but for the values that name the coupling", "program": "The DFT code, with the basis correction and the off-diagonal terms from", "known_error": "In our tests on 8 compounds of Zn, G₀W₀ from r²SCAN with the basis correction and the self-energy's diagonal alone missed 4 measured band gaps by 0.3 eV on average (by 11% in the median) and by 0.6 at worst, and was too wide in 3 and too narrow in 1. It lay from 0.13 eV below to 1.20 eV above the 4 measured optical gaps, which excitons can lower, and differed from them by 18% in the median. Spin–orbit coupling was included in those tests. This record also has the off-diagonal terms, which usually narrow the gaps of Zn's oxides. With them and with spin–orbit coupling, in 3 compounds of Zn, G₀W₀ from r²SCAN missed 3 measured band gaps by 0.2 eV on average (by 9% in the median) and by 0.3 at worst, and was too wide in 2 and too narrow in 1."}, "notes": ["For the gap with spin–orbit coupling, each band edge is moved as the coupling moves it in r²SCAN.", "Excitons absorb light below this gap: by some tens of meV in a covalent semiconductor, by up to several tenths of an eV in an oxide, and by 1 to 4 eV where molecular ions or separate groups, such as NO₂⁻ or VO₄³⁻, hold them."], "structure": {"cell": {"a": 4.715, "c": 9.195}, "sites": [["Mg", "2a", 0, 0, 0], ["Cd", "2b", 0, 0, 0.5], ["Zn", "4d", 0, 0.5, 0.25], ["O", "8i", 0.2293, 0.2293, 0.1334]], "relaxed_in": "r²SCAN", "starting_structure": "a calculated one from the Alexandria database"}, "values": {"band_gap_eV": 3.05, "gap_type": "direct", "valence_top_at": "Γ", "conduction_bottom_at": "Γ", "least_direct_gap_eV": 3.05, "numerical_error_eV": 0.26, "quasiparticle_weight_at_valence_top": 0.75, "quasiparticle_weight_at_conduction_bottom": 0.81, "gap_between_the_same_states_in_r²SCAN_eV": 1.33, "gap_between_the_same_states_with_bare_exchange_eV": 10.5, "band_gap_with_spin_orbit_eV": 3.05, "least_direct_gap_with_spin_orbit_eV": 3.05}, "ground_state": {"method": "r²SCAN", "program": "dft", "energy_above_hull_meV_per_atom": 72, "band_gap_eV": 1.33, "magnetic_order": "none"}, "notes_on_the_results": {"notes": ["On 128 k-points, with the screening and the empty bands cut off at 100 eV, G₀W₀'s gap is an unconverged 2.45 eV between the two states that form the edges with the basis correction, but before the bands mix. Extrapolating the mesh, from 64 and 128 points, changes that by +0.04 eV. The DFT code's own correction for the incomplete basis, taken from two further runs on that finer mesh, one without it and one with it and with the program's own choice of bands and screening cutoff, changes it by +0.64 eV. The self-energy's off-diagonal terms, which let the bands mix, are from one more run on that mesh, and change the gap by −0.08 eV. The numerical error is about ±0.26 eV, mostly from the basis. The basis's share of that error isn't measured for this crystal, but is taken as 40% of the correction, and at least 0.25 eV. That of the mixing isn't estimated, and is left out.", "G₀W₀ more than doubles r²SCAN's gap, so it depends more than usual on that start. In our tests on 14 such crystals (with an extrapolated basis), a start from HSE06 gave 0.1 to 1.3 eV more, with a median of 0.45.", "Where r²SCAN mixes Zn's filled 3d levels into the valence top, the off-diagonal terms can undo part of that and raise the top, though no second code has checked by how much.", "The weights Z, the gaps between the same states and any remark on the bands' order are for the states before they mix.", "The compact d levels of Cd and Zn converge very slowly with the basis in GW, so where they form a band edge, the gap rests on the DFT code's correction for that basis, and may be off by a few tenths of an eV. Its accuracy isn't established for Cd and Zn, where the error may be larger.", "Spin–orbit coupling changes r²SCAN's gap by under 0.02 eV.", "The quasiparticle equation is linearised, but for the off-diagonal terms' effect, which is the difference between its roots with and without them. The weights Z are from the runs without the basis correction.", "The DFT code gives the quasiparticle levels and their correction for the basis, and our own scripts extrapolate them in k-points and interpolate them onto a denser mesh of k-points."]}, "run_times": {"this_property": ["G₀W₀@r²SCAN quasiparticle energies with their ground state, 2 runs (8 atoms, 271 bands, 100 eV screening cutoff): 25 s (4×4×4 k-mesh) and 44 s (128 k-points) on 4 vCPUs.", "r²SCAN single point with band energies (8 atoms, 5×5×5 k-mesh, bands at 19 k-points): 4 s on 4 vCPUs (AMD EPYC 9R45).", "G₀W₀@r²SCAN quasiparticle energies without the basis correction, with their ground state (8 atoms, 128 k-points, 271 bands, 100 eV screening cutoff): 2.7 min on 4 vCPUs (Intel Xeon).", "G₀W₀@r²SCAN quasiparticle energies with the basis correction, with their ground state (8 atoms, 128 k-points, 188 bands, 100 eV screening cutoff): 2.4 min on 4 vCPUs (Intel Xeon).", "G₀W₀@r²SCAN quasiparticle energies with the basis correction and off-diagonal terms, with their ground state (8 atoms, 128 k-points, 188 bands, 100 eV screening cutoff): 76 s on 4 vCPUs (Intel Xeon).", "r²SCAN+SOC single point with band energies (8 atoms, 5×5×5 k-mesh, with a search for the band edges over many further k-points): 24 s on 4 vCPUs (AMD EPYC 7R43).", "Together these used 32 vCPU-minutes."]}}